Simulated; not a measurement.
{"formula": "Ca3Cr2Si3O12", "space_group": "Ia-3d", "property": "Bader charges", "method": {"name": "r²SCAN+U (U = 1 eV on Cr), with Bader's analysis of the density", "program": "our DFT code", "known_error": "In our tests on over 100 crystals, our DFT code's and VASP's mean charges of an element differed by 0.01 e in the median, and by about 0.3 e at most, in perchlorates, where our DFT code's match a calculation with all the electrons."}, "notes": ["A Bader charge is not an oxidation state: in a salt it's usually smaller, and in an alloy it also counts how the atoms share the space.", "Our own script averages the atoms' charges, and gives any maximum of the density on a bond between two like atoms of a non-metal or metalloid to those atoms.", "The remaining notes are on the crystal's structure and ground state.", "In our tests on oxides, the gap in r²SCAN with a U missed measured ones by 0.5 eV on average, and was about as often too wide as too narrow.", "r²SCAN+U can choose the wrong magnetic order, or give one to a crystal that really has none."], "structure": {"cell": {"a": 12.008}, "sites": [["Ca", "24c", 0.125, 0, 0.25], ["Cr", "16a", 0, 0, 0], ["Si", "24d", 0.375, 0, 0.25], ["O", "96h", 0.0392, 0.0479, 0.6545]], "relaxed_in": "r²SCAN+U (U = 1 eV on Cr)", "starting_structure": "a measured one from the Crystallography Open Database"}, "values": {"mean_charges_e": {"Ca": 1.61, "Cr": 1.94, "Si": 3.3, "O": -1.55}, "mean_basin_volumes_Å3": {"Ca": 11.0, "Cr": 7.7, "Si": 2.9, "O": 13.3}}, "ground_state": {"method": "r²SCAN+U", "program": "our DFT code", "energy_above_hull_meV_per_atom": 0, "magnetic_order": "antiferromagnetic"}, "run_times": {"this_property": ["Our DFT code, r²SCAN+U single point with Bader charges (80 atoms, 4×4×4 k-mesh, spin-polarised): 1.9 min on 16 vCPUs (AMD EPYC)."]}}